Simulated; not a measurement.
{"formula": "OsBr2F2", "space_group": "Cmmm", "property": "magnetic ground state among collinear orders", "method": {"name": "r²SCAN+rVV10", "program": "dft", "known_error": "On insulators without a U in our tests, it told rightly whether a magnet has a net moment or is an antiferromagnet in 124 of 135, missed measured ordered moments by 0.4 μB on average, and gave an order to 9 of 22 that really have none. Its competing phases and elements may have used any of our builds. Put on one zero, their energies agreed within 0.13 meV per atom in nine of ten, but about one magnetic run in fifty ended in another state."}, "notes": ["The moments are spins alone, and a site's is that within a sphere whose radius is about 0.4 of its atom's shortest bond. That holds only a third to three quarters of a 4d or 5d ion's spin.", "The values with spin–orbit coupling rest on a further run, with no atom moved and the spins started along c. All the others leave it out.", "Without a U, the gap in r²SCAN+rVV10 of a compound with moments on an open d shell can be several times too narrow.", "The magnetic orders were compared without spin–orbit coupling, which is strong on Os, and can change which is lowest."], "caution": "Some of these results are doubtful; see the notes after them.", "values": {"magnetic_order": "antiferromagnetic", "kind_of_order_is_decided_in_this_method": true, "net_moment_μB_per_formula_unit": 0.0, "site_moments_μB": {"Os": [0.91, -0.91], "F": [0.16, -0.16]}, "with_spin_orbit": {"sizes_of_spin_moments_μB": {"Os": 0.87, "F": 0.15}}, "without_it_on_the_same_k_points": {"sizes_of_spin_moments_μB": {"Os": 0.91, "F": 0.16}}, "list_of_orders": [{"order": "the ground state's order (spins opposed in all of the Os–Os pairs at 3.71 Å and none at 5.18 Å)", "energy_meV_per_magnetic_atom": -42}, {"order": "spins opposed in all of the Os–Os pairs at 3.71 Å and half at 5.18 Å", "energy_meV_per_magnetic_atom": -40}, {"order": "spins opposed in all of the Os–Os pairs at 3.71 Å and all at 5.18 Å", "energy_meV_per_magnetic_atom": -37}, {"order": "spins opposed in half of the Os–Os pairs at 3.71 Å and half at 5.18 Å", "energy_meV_per_magnetic_atom": -25}, {"order": "parallel spins", "energy_meV_per_magnetic_atom": 0}]}, "structure": {"cell": {"a": 7.464, "b": 7.078, "c": 3.713}, "sites": [["Os", "2a", 0, 0, 0], ["Br", "4j", 0, 0.2361, 0.5], ["F", "4g", 0.2537, 0, 0]], "relaxed_in": "r²SCAN+rVV10", "starting_structure": "a calculated one, made by putting other elements into a structure from the Materials Project or the Crystallography Open Database and relaxing it with the learned potential PET-OMat"}, "ground_state": {"method": "r²SCAN+rVV10", "program": "dft", "energy_above_hull_meV_per_atom": 0}, "notes_on_the_results": {"notes": ["By their coarse meshes of k-points, the list's energies can be several meV off.", "Spins are opposed in all of the Os–Os pairs at 3.71 Å and in none at 5.14 Å. The spins form alternating (001) layers, 3.7 Å apart.", "This is the lowest state found from 12 collinear starts. The list's distances and energies, per Os, are from rougher runs with fewer k-points, on the structure relaxed from parallel spins. With the two compared states relaxed and with the full k-points, this state lies 44 meV per Os below parallel spins. The list leaves out further states, from −16.7 up.", "By the formula's charges, its Os has four 5d electrons, and in an octahedron spin–orbit coupling usually leaves such an ion with no moment (J = 0). So the real crystal may well have no moments on Os, and no order of them. In our tests K₂OsBr₆ and Ba₂YIrO₆ kept their moments even with the coupling, though both are really non-magnetic (Warzanowski et al., doi:10.1103/PhysRevB.108.125120, 2023; and Hammerath et al., arXiv:1707.06027, 2017)."]}}